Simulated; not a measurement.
{"formula": "Ag3CuSe2", "space_group": "Ibam", "property": "relaxed structure and formation energy", "method": {"name": "r²SCAN", "program": "dft", "known_error": "On compounds other than oxides and halides in our tests, it missed measured formation enthalpies by 0.06 eV per atom and volumes by 1.6% on average. Its competing phases and elements may have used any of our builds. Put on one zero, their energies agreed within 0.13 meV per atom in nine of ten, but about one magnetic run in fifty ended in another state."}, "notes": ["A learned potential took the relaxation's first steps, and DFT finished it. No distortion of lower symmetry was looked for, except any that an order of spins or orbitals brings, so the crystal may be unstable against one.", "The hull is built from a list of measured and predicted phases of these elements, in the same method. Most of those were relaxed by a learned potential and then loosely by DFT, which in a few left the potential's cell as it was.", "In our tests the cohesive energies of 22 transition metals missed by 0.4 eV per atom on average, and a compound carries its elements' errors in proportion.", "A label such as Ag1 counts that element's sites, in the structure's order.", "The formation energy is relative to fcc Ag, fcc Cu and trigonal Se.", "r²SCAN puts Cu's and Ag's filled d levels too high, so such a compound's gap is typically 0.6 to 1.1 eV too narrow, and can close."], "caution": "Some of these results are doubtful; see the notes after them.", "values": {"formation_energy_eV_per_atom": -0.098, "energy_above_hull_meV_per_atom": 44, "cohesive_energy_eV_per_atom": 3.02, "band_gap_eV": 0.55, "gap_is_direct": false, "least_direct_gap_eV": 1.01, "density_g_per_cm3": 7.41, "volume_Å3_per_atom": 20.36, "magnetic_order": "none", "dimensions_of_bonding": 3, "is_polar": false, "nearest_neighbours_Å": {"Cu–Se": 2.35, "Ag–Se": 2.55}, "neighbours": {"Ag1": "4 Se at 2.79 Å, 4 Cu at 3.10 Å and 4 Ag at 3.18 Å", "Ag2": "4 Se (2 at 2.55 and 2 at 3.36 Å, the nearest two 164° apart), 2 Cu at 2.91 Å and 4 Ag (2 at 3.18 and 2 at 3.25 Å) [2 more Se at 3.78 Å]", "Cu": "2 Se at 2.35 Å (180° apart) and 8 Ag (4 at 2.91 and 4 at 3.10 Å)", "Se": "1 Cu at 2.35 Å and 6 Ag (2 at 2.55, 2 at 2.79 and 2 at 3.36 Å)"}, "shortest_distances_of_other_pairs_Å": {"Cu–Cu": 3.99}, "lowest_mixture_of_other_formulas": [{"formula": "Ag2Se", "space_group": "P2_12_12_1", "share_of_atoms": 0.667, "formation_energy_eV_per_atom": -0.132, "structure_is_from": "the Materials Project"}, {"formula": "Cu3Se2", "space_group": "P-42_1m", "share_of_atoms": 0.278, "formation_energy_eV_per_atom": -0.191, "structure_is_from": "the Materials Project"}, {"formula": "Ag", "share_of_atoms": 0.056}], "energy_above_that_mixture_meV_per_atom": 44}, "measured": ["Measured on Ag1.5Cu0.5Se (alloy, fcc, Fm-3m): density 7.95 g/cm³ (523 K, X-ray diffraction).", "Measured on Ag1.5Cu0.5Se (alloy, fcc, Fm-3m): density 7.9 g/cm³ (573 K, X-ray diffraction)."], "structure": {"cell": {"a": 4.735, "b": 12.921, "c": 7.988}, "sites": [["Ag", "4a", 0, 0, 0.25], ["Ag", "8g", 0, 0.3359, 0.25], ["Cu", "4d", 0.5, 0, 0], ["Se", "8j", 0.1733, 0.1365, 0]], "relaxed_in": "r²SCAN", "before_relaxation": {"source": "a calculated one from the Alexandria database", "space_group": "Ibam", "cell": {"a": 4.78, "b": 13.071, "c": 8.058}, "sites": [["Ag", "4a", 0, 0, 0.25], ["Ag", "8g", 0, 0.337, 0.25], ["Cu", "4d", 0.5, 0, 0], ["Se", "8j", 0.1719, 0.1367, 0]]}}, "notes_on_the_results": {"notes": ["With a gap as narrow as this crystal's, r²SCAN can put the wrong valley lowest, as it does in Ge.", "Through its 4 Se, Ag1 shares edges with 4 Ag, and corners with 12 Ag (Ag–Se–Ag 73 to 147°). Through its 4 Se, Ag2 shares edges with 5 Ag, and corners with 10 Ag (Ag–Se–Ag 73 to 147°). That count leaves out Cu.", "Another structure of this formula, one built by analogy with a form of Ag₃AuSe₂, in space group I4_132, lies 39 meV per atom below the crystal. That structure has a formation energy of −0.136 eV per atom and 20.5 Å³ per atom, and is listed with 24 atoms in its primitive cell. On its own mesh of k-points, that structure's gap is 0.1 eV in r²SCAN (a full calculation, which looks between those k-points, may find it up to 1 eV narrower, or closed).", "No moments survive from a start with parallel spins.", "The band gap is indirect, from the zone-boundary point k = (0.5, 0.5, 0) to the zone-boundary point k = (0, 1, 0). The least direct gap lies at the zone-boundary point k = (0, 1, 0). Here k is in the reciprocal axes of the conventional cell."]}, "run_times": {"relaxation_and_ground_state": ["The learned potential PET-MAD, first guess at the structure, which DFT may not use (12 atoms): 13 s on 4 vCPUs (AMD EPYC).", "r²SCAN single point, 3 runs (12 atoms): from 21 s (45 k-points, spin-polarised) to 55 s (192 k-points) on 4 vCPUs (Intel Xeon), summing to 1.9 min.", "r²SCAN relaxation (12 atoms, 80 k-points, 6 steps): 12 s on 16 vCPUs (AMD EPYC).", "r²SCAN single point with band energies (12 atoms, 96 k-points, bands at 117 k-points): 11 s on 16 vCPUs (AMD EPYC).", "r²SCAN single point with band energies (12 atoms, 96 k-points, bands at 19 k-points): 32 s on 4 vCPUs (Intel Xeon).", "Together these used 17 vCPU-minutes."]}}